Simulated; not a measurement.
{"formula": "Ca3Ce2HfP6", "space_group": "C2/m", "property": "effective masses", "method": {"name": "r²SCAN without spin–orbit coupling or phonons, as the bare bands' conductivity masses, averaged over each edge's carriers at 300 K", "program": "The DFT code and BoltzTraP2 26.3.1", "known_error": "We have no test on f bands, whose masses depend strongly on the functional."}, "notes": ["A carrier's mass is the harmonic mean over directions.", "The distance to the next band is the least at one k-point, among the states within 0.1 eV of the edge.", "Coordinates of k are in the reciprocal axes of the conventional cell.", "The remaining notes are on the crystal's structure and ground state.", "r²SCAN leaves the 4f electron of trivalent Ce at the Fermi level, which can make an insulator a metal. A partly filled 4f shell has several states in r²SCAN, and a calculation can end in one that is up to 0.1 eV per atom above the lowest."], "caution": "Some of these results are doubtful; see the notes after them.", "values": {"electron_mass_mₑ": 2.8, "electron_masses_by_direction_mₑ": {"at 16° from the normal to the ab plane": 2.1, "along b": 3.1, "at 16° from a": 3.8}, "electron_density_of_states_mass_mₑ": 4.2, "effective_density_of_conduction_states_at_300_K_per_cm3": 2.2e+20, "conduction_bottom_at": "zone-boundary point k = (0, 1, 0)", "distance_to_the_next_conduction_band_eV": 0.0, "hole_mass_mₑ": 0.94, "hole_masses_by_direction_mₑ": {"along b": 0.84, "along a": 0.84, "normal to the ab plane": 1.3}, "hole_density_of_states_mass_mₑ": 1.5, "effective_density_of_valence_states_at_300_K_per_cm3": 4.7e+19, "valence_top_at": "Γ", "distance_to_the_next_valence_band_eV": 0.0}, "structure": {"cell": {"a": 6.993, "b": 12.117, "c": 7.034, "beta": 109.43}, "sites": [["Ca", "2a", 0, 0, 0], ["Ca", "4g", 0, 0.3314, 0], ["Ce", "4h", 0, 0.1664, 0.5], ["Hf", "2d", 0, 0.5, 0.5], ["P", "4i", 0.2577, 0, 0.7278], ["P", "8j", 0.2354, 0.3405, 0.7282]], "relaxed_in": "r²SCAN", "starting_structure": "a calculated one from the Alexandria database"}, "ground_state": {"method": "r²SCAN", "program": "dft", "energy_above_hull_meV_per_atom": 13, "magnetic_order": "none"}, "notes_on_the_results": {"notes": ["Two bands meet at the valence top, to within 5 meV.", "The conduction band may be cerium's 4f, which r²SCAN misplaces.", "The remaining notes are on the crystal's structure and ground state.", "At its size, the gap in r²SCAN is typically 20 to 40% too narrow, by our tests, and can be under half the real one.", "Its Ce comes out tetravalent, with no moment, which is doubtful in a compound without N, O, F or Cl: in our tests Ce was trivalent in all 30 such compounds that had a gap and a measured structure, though most of their formulas ask for that. So the real crystal, if it exists, may have moments on Ce, and then a narrower gap or none, whatever the method's usual error."]}, "run_times": {"this_property": ["r²SCAN single point with band energies, 6 runs (12 atoms, 100 k-points): from 9 s (bands at 64 k-points) to 39 s (bands at 320 k-points) on 16 vCPUs, summing to 1.7 min.", "BoltzTraP2, band interpolation and Boltzmann transport (12 atoms, 16 bands, 702 irreducible k-points): 43 s on 4 vCPUs (AMD EPYC).", "Together these used 30 vCPU-minutes."]}}